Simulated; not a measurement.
{"formula": "BaGa2Si2O8", "space_group": "C2/c", "property": "relaxed structure and ground state", "method": {"name": "HSEsol", "program": "dft", "in_general": "The crystal is relaxed with density functional theory in a plane-wave PAW code, using HSEsol, a hybrid of PBEsol with a quarter of exact exchange at short range, with spin. DFT starts from a learned potential's guess (PET-MAD or PET-OMat) where that lies near the starting structure, and from the starting structure too where the guess goes far. A few collinear magnetic orders are tried wherever a moment survives, and the relaxation keeps the starting symmetry unless such an order lowers it. All this is at 0 K, for perfectly ordered crystals, without zero-point energy, spin–orbit coupling, a Hubbard U or long-range dispersion forces. Here r²SCAN relaxes each crystal first and searches its magnetic orders. HSEsol then relaxes it again on a coarser k-mesh, and its energy is corrected to the usual mesh by the change that r²SCAN shows between the two. In HSE06, where we tested it, that leaves an error of about 2 meV per atom in an insulator, and up to 20 in a metal. Where both functionals give a crystal no moments and a gap of over 0.15 eV, and r²SCAN shows that the coarser mesh displaces its structure, that is corrected in the same way.", "caveats": ["HSEsol keeps HSE06's screening length, which HSE06's authors chose partly by its agreement with 13 solids' measured band gaps, and this crystal may have been among them."]}, "values": {"volume_Å3_per_atom": 14.51, "density_g_per_cm3": 4.06, "formation_energy_eV_per_atom": -2.738, "band_gap_eV": 6.0, "least_direct_gap_eV": 6.02, "magnetic_order": "none"}, "structure": {"cell": {"a": 13.415, "b": 13.181, "c": 8.687, "beta": 100.79}, "sites": [["Ba", "8f", 0.186, 0.2507, 0.2134], ["Ga", "8f", 0.0766, 0.1247, 0.533], ["Ga", "8f", 0.1303, 0.4331, 0.8861], ["Si", "8f", 0.0769, 0.362, 0.5194], ["Si", "8f", 0.1441, 0.0719, 0.9044], ["O", "8f", 0.0446, 0.3678, 0.9926], ["O", "8f", 0.06, 0.1194, 0.996], ["O", "8f", 0.1073, 0.2498, 0.4655], ["O", "8f", 0.1166, 0.4319, 0.3899], ["O", "8f", 0.1345, 0.0495, 0.399], ["O", "8f", 0.1374, 0.3818, 0.6955], ["O", "8f", 0.143, 0.1197, 0.7333], ["O", "8f", 0.2498, 0.1173, 0.0044]], "relaxed_in": "HSEsol", "starting_structure": "a measured one from the Crystallography Open Database", "before_relaxation": {"space_group": "C2/c", "cell": {"a": 13.468, "b": 13.212, "c": 8.726, "beta": 100.88}, "sites": [["Ba", "8f", 0.1848, 0.2497, 0.2153], ["Ga", "8f", 0.0763, 0.1245, 0.5335], ["Ga", "8f", 0.1311, 0.4343, 0.8858], ["Si", "8f", 0.0763, 0.3628, 0.5206], ["Si", "8f", 0.144, 0.0694, 0.9024], ["O", "8f", 0.0448, 0.3687, 0.9911], ["O", "8f", 0.0597, 0.1175, 0.9943], ["O", "8f", 0.1061, 0.2502, 0.4688], ["O", "8f", 0.1159, 0.4308, 0.3897], ["O", "8f", 0.1349, 0.0521, 0.398], ["O", "8f", 0.1383, 0.3838, 0.6954], ["O", "8f", 0.1434, 0.1179, 0.7317], ["O", "8f", 0.2499, 0.1159, 0.0041]]}}, "measured": ["Measured at an unlisted temperature: a = 13.468 Å, b = 13.212 Å, c = 8.726 Å and β = 100.88° (Kroll et al., Acta Crystallographica B 34, 359, 1978; COD 2106371). The relaxed volume is 1.0% smaller. In the measured cell, the relaxed fractional coordinates put every atom within 0.04 Å of its measured place."], "notes_on_the_results": {"notes": ["Relaxed BaGa₂Si₂O₈: space group C2/c, 52 atoms in the primitive cell, 14.51 Å³ per atom, 4.06 g/cm³", "Neighbours: Ba has 9 O at 2.60 to 3.24 Å [1 more O at 3.55 Å]. Ga1 and Ga2 have 4 O at 1.79 to 1.83 Å [GaO₄ tetrahedron, angles 98 to 116°]. Si1 and Si2 have 4 O at 1.61 to 1.63 Å [SiO₄ tetrahedron, angles 101 to 116°]. O1, O2, O3 and O7 have 1 Si at 1.61 to 1.63 Å, 1 Ga at 1.80 to 1.82 Å (Si–O–Ga 130 to 145°) and 1 Ba at 2.60 to 2.88 Å. O4, O5 and O6 have 1 Si at 1.61 to 1.62 Å, 1 Ga at 1.79 to 1.81 Å (Si–O–Ga 125 to 146°) and 1 Ba at 2.93 to 3.24 Å. O8 has 1 Si at 1.63 Å, 1 Ga at 1.83 Å (Si–O–Ga 137°) and 2 Ba at 2.78 and 2.82 Å. The shortest Ga–Si distance is 3.03 Å, Ba–Si 3.54 Å, Ba–Ga 3.67 Å and Ga–Ga 3.84 Å.", "Formation energy: −2.738 eV per atom, from bcc Ba (space group Im-3m), α-Ga (space group Cmce), Si (space group Fd-3m) and O₂ molecules.", "Magnetism: no moments.", "r²SCAN had relaxed the crystal to 14.77 Å³ per atom.", "Band gap (HSEsol): 6.00 eV, indirect, from the zone-boundary point k = (0, 1, 0) to Γ. The least direct gap is 6.02 eV, at Γ. On this structure r²SCAN's gap is 4.92 eV, and its least direct gap is 4.94 eV. Here k is in the reciprocal axes of the conventional cell."]}, "run_times": {"this_calculation": ["The learned potential PET-MAD, first guess at the structure, which DFT may not use (52 atoms): 23 s on 4 vCPUs (AMD EPYC).", "r²SCAN single point, 3 runs (52 atoms): from 17 s to 25 s (both of those: 60 k-points) on 16 vCPUs, summing to 67 s.", "r²SCAN single point (52 atoms, 9 k-points): 14 s on 4 vCPUs (Intel Xeon).", "r²SCAN relaxation (52 atoms, 18 k-points, 5 steps): 21 s on 16 vCPUs (Intel Xeon).", "HSEsol relaxation (52 atoms, 9 k-points, 7 steps): 24 min on 16 vCPUs (AMD EPYC).", "r²SCAN single point with band energies, 2 runs (52 atoms, 18 k-points): 16 s (bands at 19 k-points) and 32 s (bands at 58 k-points) on 16 vCPUs (AMD EPYC).", "HSEsol single point (52 atoms, 8 k-points): 2.4 min on 32 vCPUs (AMD EPYC).", "Together these used 8.4 vCPU-hours."]}}